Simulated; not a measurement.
{"formula": "BaSnS3", "space_group": "Pnma", "property": "lattice thermal conductivity", "of": {"temperature_K": 300}, "method": {"name": "the phonons' Boltzmann equation with three-phonon, four-phonon and isotope scattering, and wave-like tunnelling between branches, on forces from r²SCAN+rVV10", "program": "The DFT code, phono3py 4.13 and FourPhonon 1.3, with our own scripts for the force constants", "known_error": "In our test of r²SCAN near 300 K on 44 crystals that are bonded in three dimensions, it lay typically 13% above single crystals' measured values and 50% above polycrystals', and one in ten was off by a factor of 2."}, "notes": ["The crystal is taken as perfectly ordered, and any mixing of its elements on one kind of site, as in a solid solution, would usually lower the conductivity, and greatly if their masses differ widely.", "The conductivity is a mean over directions, for the perfect lattice as it is at 0 K, whether or not that survives to this temperature.", "The force constants were fitted to the forces in 70 randomly displaced supercells, with Born charges found by perturbation theory with r²SCAN.", "The strongest bonds set the cubic forces' share, which says little of a loosely held atom.", "The carriers' medians are weighted by the heat that each mode carries, and that of the free path needn't be the product of the other two. These medians follow whichever modes still carry the heat, so more scattering can raise them.", "Branches are counted from the lowest at each wavevector.", "The phonons' mesh has 315 wavevectors, and a listed mode's share of the heat is that of all its equivalent wavevectors together. The modes nearest Γ also stand for the longer waves that the mesh misses, so their shares, and those of the lowest frequencies, depend on the mesh.", "Tunnelling between branches is in the conductivity, and is left out of the shares of the heat and of the medians.", "The grains' walls are taken to scatter every phonon. The values by axis within one grain have the bulk crystal's tunnelling.", "An element's sites are numbered in the order in which the structure lists them.", "Wavevectors q are in the reciprocal axes of the conventional cell.", "The values leave out spin–orbit coupling.", "The remaining notes are on the crystal's structure and ground state.", "The gap in r²SCAN+rVV10 is typically 20 to 30% too narrow, by our tests."], "structure": {"cell": {"a": 8.533, "b": 3.933, "c": 14.56}, "sites": [["Ba", "4c", 0.0775, 0.25, 0.174], ["Sn", "4c", 0.3322, 0.25, 0.9427], ["S", "4c", 0.21, 0.25, 0.7903], ["S", "4c", 0.3387, 0.25, 0.5025], ["S", "4c", 0.4719, 0.25, 0.1011]], "relaxed_in": "r²SCAN+rVV10", "starting_structure": "a calculated one from the Materials Project"}, "values": {"conductivity_W_per_m_K": 2.8, "conductivity_by_axis_W_per_m_K": {"a": 2.1, "b": 3.9, "c": 2.3}, "isotopically_pure_conductivity_W_per_m_K": 2.8, "conductivity_in_100_nm_grains_W_per_m_K": 1.9, "conductivity_by_axis_within_one_100_nm_grain_W_per_m_K": {"a": 1.5, "b": 2.8, "c": 1.4}, "frequency_below_which_heat_is_carried_in_100_nm_grains_cm-1": {"50%": 53, "90%": 120}, "percent_of_heat_by_the_lowest_three_branches_in_100_nm_grains": 44, "lattice_thermal_diffusivity_mm2_per_s": 1.8, "isochoric_heat_capacity_MJ_per_m3_K": 1.58, "heat_carriers": {"median_free_path_nm": 34, "median_speed_km_per_s": 2.3, "median_lifetime_ps": 15, "percent_of_heat_capacity_that_carries_half_the_heat": 0.84}, "frequency_below_which_heat_is_carried_cm-1": {"50%": 42, "90%": 102}, "percent_of_heat_by_frequency_cm-1": {"0 to 20": 11, "20 to 40": 33, "40 to 60": 26, "60 to 80": 14, "80 to 100": 6, "100 to 120": 4, "120 to 140": 2, "over 140": 5}, "percent_of_heat_by_branch": {"1": 22, "2": 17, "3": 16, "4": 5, "5": 13, "6": 2, "7 to 60": 26}, "modes_that_carry_the_most_heat": [{"branch": 3, "at": "q = (0, 1/15, 0)", "equivalent_wavevectors": 2, "frequency_cm-1": 26, "speed_km_per_s": 4.5, "lifetime_ps": 52, "percent_of_heat": 3.6}, {"branch": 5, "at": "q = (0, 1/15, 1/3)", "equivalent_wavevectors": 4, "frequency_cm-1": 42, "speed_km_per_s": 4.1, "lifetime_ps": 28, "percent_of_heat": 3.5}, {"branch": 5, "at": "q = (1/7, 1/15, 1/3)", "equivalent_wavevectors": 8, "frequency_cm-1": 49, "speed_km_per_s": 4.0, "lifetime_ps": 16, "percent_of_heat": 3.2}, {"branch": 5, "at": "q = (1/7, 0, 1/3)", "equivalent_wavevectors": 4, "frequency_cm-1": 41, "speed_km_per_s": 3.9, "lifetime_ps": 26, "percent_of_heat": 3.0}, {"branch": 1, "at": "q = (0, 1/15, 0)", "equivalent_wavevectors": 2, "frequency_cm-1": 15, "speed_km_per_s": 2.7, "lifetime_ps": 100, "percent_of_heat": 2.6}, {"branch": 3, "at": "q = (0, 0, 1/3)", "equivalent_wavevectors": 2, "frequency_cm-1": 33, "speed_km_per_s": 3.7, "lifetime_ps": 37, "percent_of_heat": 2.6}, {"branch": 3, "at": "q = (1/7, 0, 0)", "equivalent_wavevectors": 2, "frequency_cm-1": 22, "speed_km_per_s": 3.8, "lifetime_ps": 52, "percent_of_heat": 2.5}, {"branch": 1, "at": "q = (0, 0, 1/3)", "equivalent_wavevectors": 2, "frequency_cm-1": 19, "speed_km_per_s": 2.4, "lifetime_ps": 72, "percent_of_heat": 2.1}], "heat_capacity_weighted_anharmonic_linewidth_percent_of_frequency": 2.2, "cubic_forces_at_classical_thermal_displacements_percent_of_harmonic": 19, "four_phonon_percent_of_heat_carrying_phonons_scattering": 5, "tunnelling_percent_of_conductivity": 7}, "ground_state": {"method": "r²SCAN+rVV10", "program": "dft", "energy_above_hull_meV_per_atom": 0, "magnetic_order": "none"}, "notes_on_the_results": {"notes": ["The conductivity would be 5% higher without four-phonon scattering, and 1% lower in the relaxation-time approximation.", "Our own correction for the longest sound waves, which phono3py's mesh samples poorly, gives 14% of the conductivity.", "Tunnelling isn't calculated again for the mean values without four-phonon scattering, with one isotope of each element and in grains, but is held at 0.18 W/(m K).", "By the fitted force constants, the lowest optical mode at Γ is 49 cm⁻¹, moving the atoms mostly along b, with 71% of its kinetic energy on Sn and 24% on S (12% on S3 and 11% on S2); and the lowest mode of the waves that double the cell, at q = (0, 0, 1/2), is 28 cm⁻¹, moving the atoms mostly along a, with 40% of its kinetic energy on Ba, 34% on Sn and 26% on S. Under 40 cm⁻¹ the fit can be off by tens of cm⁻¹, and can hide a weak instability.", "A separate calculation of its harmonic spectrum, by frozen waves, found no imaginary mode at its own wavevectors."]}, "run_times": {"this_property": ["Drawing of randomly displaced supercells: 2 s on 4 vCPUs (AMD EPYC).", "r²SCAN+rVV10 single point, 74 runs: from 11 s (60 atoms, 5 k-points) to 44 s (100 atoms, 2×2×2 k-mesh) on 16 vCPUs (AMD EPYC), summing to 26 min.", "r²SCAN DFPT permittivity and Born charges with their ground state (20 atoms, 48 k-points, further k-points of its own for the field's response): 30 s on 16 vCPUs (AMD EPYC).", "phono3py and FourPhonon, phonon Boltzmann transport with three-phonon scattering and randomly sampled four-phonon processes, after a fit of force constants to given forces (20 atoms, 315 three-phonon q-points): 3.3 min on 16 vCPUs (AMD EPYC).", "Together these used 7.9 vCPU-hours."]}}